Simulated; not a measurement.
{"formula": "Sc2(CN2)3", "space_group": "R-3c", "property": "infrared spectrum", "method": {"name": "r²SCAN, from the harmonic vibrations at Γ and the Born charges", "program": "dft", "known_error": "In our tests of r²SCAN on 200 measured infrared and Raman lines of 41 crystals, half of the frequencies were within 1.6% and nine in ten within 7%, soft ones worst, but no intensity was compared with a measurement."}, "notes": ["By symmetry, the optical modes are 5A1g + 11Eg, seen in Raman spectra alone; 5A2u + 10Eu, seen in infrared spectra alone; and 5A1u + 6A2g, seen in neither.", "The lines are at their harmonic, transverse frequencies. Stability away from Γ wasn't calculated. Only some are described one by one, mostly the strongest. Intensities are areas, averaged over directions and for a mole of the formula as it's written. A relative one has the largest as 100, and is null where symmetry forbids the line. Brackets give the direction of the field that is absorbed. Only the main shares of the kinetic energy are given. A line with no motion named may still stretch bonds.", "The remaining notes are on the crystal's structure and ground state.", "The gap in r²SCAN is typically 20 to 30% too narrow, by our tests."], "structure": {"cell": {"a": 5.959, "c": 28.959}, "sites": [["Sc", "12c", 0, 0, 0.1649], ["C", "18e", 0.3026, 0, 0.25], ["N", "36f", 0.0011, 0.4022, 0.957]], "relaxed_in": "r²SCAN", "starting_structure": "a calculated one from the Materials Project"}, "values": {"infrared_active_lines": 15, "strongest_line_cm-1": 2082, "its_intensity_km_per_mol": 14810, "total_intensity_km_per_mol": 23322, "highest_polar_longitudinal_frequency_cm-1": 2270, "lines": [{"frequency_cm-1": 77, "symmetry": "Eu (⊥ c)", "relative_intensity": 0, "raman_active": false, "kinetic_energy": "N 50%, Sc 50%"}, {"frequency_cm-1": 285, "symmetry": "Eu (⊥ c)", "relative_intensity": 5, "raman_active": false, "kinetic_energy": "N 60%, Sc 25%"}, {"frequency_cm-1": 331, "symmetry": "A2u (∥ c)", "relative_intensity": 23, "raman_active": false, "kinetic_energy": "Sc 54%, N 37%", "motion": "stretches Sc–N"}, {"frequency_cm-1": 338, "symmetry": "Eu (⊥ c)", "relative_intensity": 5, "raman_active": false, "kinetic_energy": "N 53%, Sc 26%, C 21%", "motion": "stretches Sc–N"}, {"frequency_cm-1": 369, "symmetry": "Eu (⊥ c)", "relative_intensity": 4, "raman_active": false, "kinetic_energy": "N 67%, Sc 25%", "motion": "turns CN₂ groups"}, {"frequency_cm-1": 635, "symmetry": "Eu (⊥ c)", "relative_intensity": 3, "raman_active": false, "kinetic_energy": "C 65%, N 35%", "motion": "bends CN₂ groups"}, {"frequency_cm-1": 679, "symmetry": "Eu (⊥ c)", "relative_intensity": 2, "raman_active": false, "kinetic_energy": "C 61%, N 39%", "motion": "bends CN₂ groups"}, {"frequency_cm-1": 2060, "symmetry": "Eu (⊥ c)", "relative_intensity": 13, "raman_active": false, "kinetic_energy": "C 72%, N 28%", "motion": "stretches C–N antisymmetrically"}, {"frequency_cm-1": 2082, "symmetry": "A2u (∥ c)", "relative_intensity": 100, "raman_active": false, "kinetic_energy": "C 74%, N 26%", "motion": "stretches C–N antisymmetrically"}, {"frequency_cm-1": 2275, "symmetry": "A2g", "relative_intensity": null, "raman_active": false, "kinetic_energy": "C 69%, N 31%", "motion": "stretches C–N antisymmetrically"}], "all_absorbing_lines_cm-1": [77, 134, 210, 262, 285, 331, 338, 369, 468, 635, 646, 679, 1362, 2060, 2082], "their_relative_intensities": [0, 0, 0, 0, 5, 23, 5, 4, 0, 3, 0, 2, 0, 13, 100]}, "ground_state": {"method": "r²SCAN", "program": "dft", "energy_above_hull_meV_per_atom": 0, "magnetic_order": "none"}, "notes_on_the_results": {"notes": ["The Born charges, as means over directions and each element's atoms, are 4.44 for Sc, 2.05 for C and −2.50 for N."]}, "run_times": {"this_property": ["r²SCAN DFPT Γ-point phonons, permittivity and Born charges with their ground state (22 atoms, 32 k-points, 144-point k-mesh for the field's response in a reduced basis): 7.5 min on 16 vCPUs (AMD EPYC)."]}}